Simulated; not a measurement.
{"material": "amorphous ZrO₂", "defect": "Eu in place of Zr", "method": "These results are calculated by density functional theory, in the hybrid HSE06 unless a key names another functional. The film is modelled by 6 periodic cells, with no surface, which were chosen from 12 for a low energy and a wide gap. First the learned potential PET-MAD-S 1.6 quenched them from the melt at about 70 K/ps, with springs to keep hot anions from pairing. r²SCAN then aged each by keeping whichever of over 100 local disturbances lowered it, and r²SCAN+rVV10 relaxed it to zero stress. Plain r²SCAN then relaxed its atoms once more. Each site is a random Zr atom of a cell. The film only relaxes about the defect, and isn't melted or annealed with it, so an impurity that was there during growth may be bonded otherwise. Our plane-wave PAW DFT code relaxed each charge at fixed volume and spin, first in r²SCAN (500 eV) from distorted starts and from the neighbouring charges' structures, and then in HSE06 (450 eV) from the best of those, at Γ. Spin–orbit coupling and zero-point motion are left out. Charged cells have Kumagai and Oba's correction, and vertical levels that of Gake et al., both in our own code, with the film's dielectric constants from perturbation theory in r²SCAN, at Γ in one to three of its cells.", "known_error": "In our tests, mostly on vacancies, H and main-group guests in oxides and nitrides, a site's thermodynamic level in HSE06 moved by 0.05 eV in VASP at the same structures (root mean square), by 0.2 in a cell four times as large, and by 0.2 with 60% more starts, which moved a mean of six sites by 0.1. Most hardly moved, and a few by 1 eV or more. Those starts moved HSE06's vertical levels by 0.4 eV, and formation energies in both HSE06 and r²SCAN by 0.2, apart from two sites in Si₃N₄. Where we compared them, HSE06's gaps of such cells lay from about 1.5 eV under measured ones (SiO₂ and AlN) to about 1 over (Nb₂O₅), so whether a level near an edge is in a real film's gap isn't settled.", "check_against_measurements": "In HSE06, eleven vertical levels in amorphous oxides were 0.9 eV from measured absorption, photoemission and detrapping energies (root mean square), which misses our bar of 0.6, though an absorption also has the attraction that these leave out. The error in a change was 1.2 eV, against 2.1 for predicting none. HSE06's thermodynamic levels in two silicate glasses failed against redox potentials in melts: under 80% of pairs were in order, and changes were worse than predicting none. A melt compensates each charge and these cells don't, and the errors follow the defect's charge, by about 1 eV for each unit.", "warnings": ["Where a relaxed state has an unpaired hole on the film's anions, its spin was only tried parallel to the 4f shell's."], "definitions": "A level is the Fermi level at which two relaxed charges are equal in energy, whatever barrier lies between them. A vertical level keeps the atoms of its first charge, and has no attraction between electron and hole. Each method's edges are its own highest filled and lowest empty levels of the same cell with nothing added. They can be tail states, and they and the film's own traps can lie on the miscoordinated atoms that a fast quench leaves. U is the level at which a charge gains an electron less that at which it loses one. It is given only at sites where every carrier is on or beside the defect, and the spin on the Eu changes in both steps with no bond between anions made or broken, so its mean needn't be the difference of the mean levels. A carrier counts as spread if under about half of it lies in a sphere of 15 atoms' volume. So small a cell can't hold a shallow, hydrogen-like state. A state with no unpaired electron is spin-restricted. Each method has its own state of each charge, which is the lowest that it found, except that one with a spread carrier has to be 0.7 eV lower to count, and one with a carrier trapped elsewhere 0.5 eV. Charges that weren't tried can be lower, as the film itself can trap further carriers. A bond is any contact within 0.45 Å of the covalent radii's sum that no third atom bridges at over 80°. Formation energies have the Fermi level at the method's own valence edge, and exchange atoms with distorted bcc Eu and ω-Zr. They leave out what the glass itself gained, where undoing the defect shows a gain. If the Eu held all the change, its formal valence would be the charge plus 4. An atom's spin or share is that in its Voronoi cell.", "charges_tried": ["0", "−1", "−2"], "site": "5 of 6", "place_angstrom": [3.2, 1.03, 2.34], "bonds_of_the_Zr_that_was_there_in_r2scan": "O at 2.01, O at 2.08, O at 2.09, O at 2.10, O at 2.12, O at 2.37 Å", "the_host_cells_atoms_by_number_of_bonds_in_r2scan": {"O": {"2": 2, "3": 42, "4": 27, "5": 1}, "Zr": {"5": 1, "6": 13, "7": 16, "8": 6}}, "structure_before_relaxing_made_from_the_r2scan_host": {"lattice_angstrom": [[11.204, 0.225, 0.148], [0.222, 10.818, -0.21], [0.147, -0.21, 11.094]], "positions_angstrom": {"O1": [10.89, 10.2, 6.5], "O2": [0.36, 4.47, 8.98], "O3": [2.7, 1.7, 4.26], "O4": [1.97, 10.28, 7.81], "O5": [10.08, 2.82, 10.54], "O6": [5.48, 2.83, 4.78], "O7": [5.04, 0.45, 3.21], "O8": [6.17, 8.89, 4.09], "O9": [1.92, 9.09, 10.5], "O10": [4.14, 3.15, 9.76], "O11": [0.84, 1.11, 2.37], "O12": [7.77, 1.85, 2.73], "O13": [2.63, 1.55, 0.39], "O14": [1.19, 3.8, 0.32], "O15": [4.67, 7.08, 9.78], "O16": [3.24, 2.9, 6.46], "O17": [1.28, 7.68, 4.29], "O18": [2.52, 5.21, 7.84], "O19": [7.47, 0.06, 6.06], "O20": [2.7, 5.44, 1.47], "O21": [10.28, 1.81, 4.56], "O22": [6.87, 7.38, 0.7], "O23": [0.3, 4.13, 6.04], "O24": [10.19, 2.56, 7.76], "O25": [10.8, 9.93, 1.43], "O26": [4.38, 7.54, 1.71], "O27": [7.12, 6.85, 3.22], "O28": [11.03, 7.25, 10.78], "O29": [4.79, 0.23, 5.97], "O30": [9.69, 4.94, 4.52], "O31": [9.7, 10.87, 9.05], "O32": [9.7, 5.46, 0.85], "O33": [10.07, 2.91, 2.05], "O34": [9.14, 7.84, 1.9], "O35": [2.51, 10.11, 5.38], "O36": [2.15, 5.13, 4.26], "O37": [9.0, 8.88, 10.55], "O38": [9.23, 0.97, 0.76], "O39": [6.36, 2.26, 7.9], "O40": [8.51, 8.19, 6.68], "O41": [6.8, 10.05, 9.03], "O42": [8.43, 10.26, 3.4], "O43": [9.81, 7.74, 4.38], "O44": [4.18, 0.34, 8.48], "O45": [7.2, 5.64, 5.64], "O46": [0.42, 6.78, 6.59], "O47": [3.89, 7.79, 4.62], "O48": [4.35, 9.53, 10.66], "O49": [1.83, 1.82, 8.64], "O50": [10.95, 10.18, 3.94], "O51": [1.6, 7.66, 1.62], "O52": [2.91, 10.03, 2.82], "O53": [8.48, 4.42, 7.31], "O54": [7.82, 2.66, 5.45], "O55": [4.72, 5.53, 3.45], "O56": [4.66, 5.13, 5.95], "O57": [5.74, 7.42, 6.9], "O58": [7.32, 7.23, 9.29], "O59": [0.99, 1.46, 6.32], "O60": [2.79, 7.69, 7.61], "O61": [0.53, 0.34, 10.2], "O62": [7.14, 1.96, 10.75], "O63": [0.31, 8.46, 8.47], "O64": [6.81, 9.99, 0.74], "O65": [9.6, 6.25, 8.82], "O66": [7.54, 4.67, 2.09], "O67": [2.15, 6.25, 10.26], "O68": [5.98, 4.94, 8.21], "O69": [3.77, 3.03, 2.38], "O70": [11.19, 6.23, 2.79], "O71": [7.97, 4.44, 10.28], "O72": [5.27, 4.54, 0.44], "Zr73": [6.42, 3.89, 6.37], "Zr74": [3.07, 7.94, 0.08], "Zr75": [6.74, 1.24, 4.27], "Zr76": [5.82, 5.89, 1.76], "Zr77": [6.13, 8.51, 10.31], "Zr78": [9.62, 4.12, 9.04], "Zr79": [8.42, 3.24, 0.89], "Zr80": [0.26, 2.06, 0.53], "Zr81": [7.96, 0.06, 10.62], "Zr82": [11.11, 0.8, 8.26], "Zr83": [11.08, 8.49, 2.81], "Zr84": [0.84, 6.49, 8.65], "Zr85": [8.92, 6.85, 10.73], "Zr86": [10.99, 9.47, 10.43], "Zr87": [6.07, 3.49, 9.68], "Zr88": [9.68, 0.8, 2.75], "Zr89": [4.27, 6.28, 7.85], "Zr90": [3.67, 3.69, 4.51], "Zr91": [6.09, 0.3, 7.6], "Zr92": [0.67, 5.75, 0.69], "Zr93": [7.34, 8.83, 2.36], "Zr94": [0.93, 0.61, 4.47], "Zr95": [1.55, 3.49, 7.53], "Zr96": [9.26, 9.5, 5.44], "Zr97": [7.84, 6.55, 7.5], "Zr98": [3.29, 3.73, 0.51], "Zr99": [2.96, 0.88, 6.88], "Zr100": [2.69, -0.08, 9.9], "Zr101": [9.7, 3.31, 5.79], "Zr102": [1.42, 8.63, 6.53], "Zr103": [9.01, 5.92, 2.86], "Zr104": [5.75, 6.85, 4.9], "Zr105": [2.85, 6.77, 3.14], "Zr106": [4.32, 9.78, 4.24], "Zr107": [0.25, 5.83, 4.84], "Eu108": [3.2, 1.03, 2.34]}}, "gap_in_hse06_ev": 5.26, "gap_in_r2scan_ev": 4.09, "levels": [{"charges": "0/−1", "above_valence_edge_in_hse06_ev": 0.85, "below_conduction_edge_in_hse06_ev": 4.41, "above_valence_edge_in_r2scan_ev": 0.18, "notes_on_hse06": ["Here the spin changes on the atoms beside the Eu, and hardly on the Eu itself."]}, {"charges": "−1/−2", "above_valence_edge_in_hse06_ev": 3.54, "below_conduction_edge_in_hse06_ev": 1.72, "above_valence_edge_in_r2scan_ev": 2.55}], "vertical_levels": [{"from_charge": "0", "to_charge": "−1", "above_valence_edge_in_hse06_ev": 2.3, "below_conduction_edge_in_hse06_ev": 2.96}, {"from_charge": "−1", "to_charge": "−2", "above_valence_edge_in_hse06_ev": 4.71, "below_conduction_edge_in_hse06_ev": 0.55}, {"from_charge": "−2", "to_charge": "−1", "above_valence_edge_in_hse06_ev": 2.29, "below_conduction_edge_in_hse06_ev": 2.97}], "states_in_hse06": [{"charge": "0", "unpaired_electrons": 7, "carriers": "on or beside the defect", "lowest_of_the_charges_tried_at_fermi_levels": "below 0.85 eV", "formation_energy_in_r2scan_ev": 3.75, "bonds_of_the_added_Eu": "O at 2.21, O at 2.33, O at 2.42, O at 2.50, O at 2.50, O at 2.52, O at 2.58, O at 2.93 Å", "atoms_with_most_spin": [{"atom": "Eu108", "spin": 6.01}, {"atom": "O52", "spin": 0.87, "from_the_added_atom_angstrom": 2.5, "bonds": "Zr at 2.13, Eu at 2.52 Å"}], "other_minima": [{"uncorrected_energy_over_this_in_hse06_ev": -0.36, "unpaired_electrons": 7, "carriers": "some trapped elsewhere in the film"}, {"uncorrected_energy_over_this_in_hse06_ev": 0.33, "unpaired_electrons": 7}], "unpaired_electrons_tried_in_either_method": [7], "starts": {"HSE06": 4, "r²SCAN": 10}, "largest_force_ev_per_angstrom": 0.036, "relaxed_positions_of_atoms_that_moved_over_0.15_angstrom": {"O3": [2.79, 1.59, 4.38], "O7": [5.47, 0.26, 3.28], "O10": [4.57, 2.23, 10.52], "O11": [0.58, 1.03, 2.39], "O13": [2.37, 1.5, 0.4], "O15": [4.61, 7.28, 9.73], "O20": [2.61, 5.34, 1.57], "O35": [2.49, 10.08, 5.16], "O48": [4.42, 9.74, 10.67], "O52": [3.4, 9.99, 2.28], "O62": [7.1, 1.82, 11.0], "O68": [5.71, 4.76, 8.32], "O69": [3.93, 2.91, 2.36], "O71": [7.89, 4.21, 10.28], "O72": [5.01, 4.76, 0.21], "Zr75": [6.88, 1.26, 4.39], "Zr87": [6.07, 3.35, 9.81], "Zr90": [3.66, 3.52, 4.44], "Zr94": [0.95, 0.73, 4.37], "Zr98": [3.22, 3.58, 0.69], "Zr99": [2.95, 0.89, 6.72], "Zr100": [2.65, 0.09, 9.82], "Eu108": [4.68, 0.79, 1.28]}}, {"charge": "−1", "unpaired_electrons": 6, "carriers": "on or beside the defect", "lowest_of_the_charges_tried_at_fermi_levels": "above 0.85 eV and below 3.54 eV", "formation_energy_in_r2scan_ev": 3.93, "correction_included_in_hse06_ev": -0.01, "bonds_of_the_added_Eu": "O at 2.19, O at 2.19, O at 2.35, O at 2.45, O at 2.46, O at 2.58, O at 2.83 Å", "atoms_with_most_spin": [{"atom": "Eu108", "spin": 6.02}], "unpaired_electrons_tried_in_either_method": [6], "starts": {"HSE06": 2, "r²SCAN": 14}, "largest_force_ev_per_angstrom": 0.017, "relaxed_positions_of_atoms_that_moved_over_0.15_angstrom": {"O3": [2.77, 1.68, 4.4], "O7": [5.51, 0.27, 3.35], "O10": [4.54, 2.29, 10.45], "O11": [0.57, 1.03, 2.37], "O13": [2.36, 1.48, 0.39], "O15": [4.61, 7.28, 9.72], "O20": [2.58, 5.31, 1.6], "O35": [2.48, 10.1, 5.2], "O48": [4.37, 9.69, 10.68], "O52": [3.43, 10.02, 2.45], "O54": [7.83, 2.72, 5.59], "O62": [7.16, 1.88, 10.92], "O68": [5.74, 4.79, 8.32], "O69": [3.91, 2.91, 2.37], "O71": [7.9, 4.28, 10.29], "O72": [5.02, 4.76, 0.23], "Zr75": [6.89, 1.27, 4.4], "Zr87": [6.07, 3.36, 9.81], "Zr94": [1.0, 0.73, 4.34], "Zr98": [3.23, 3.57, 0.67], "Zr100": [2.63, 0.06, 9.82], "Eu108": [4.38, 0.65, 1.5]}}, {"charge": "−2", "unpaired_electrons": 7, "carriers": "on or beside the defect", "lowest_of_the_charges_tried_at_fermi_levels": "above 3.54 eV", "formation_energy_in_r2scan_ev": 6.48, "correction_included_in_hse06_ev": 0.12, "bonds_of_the_added_Eu": "O at 2.32, O at 2.47, O at 2.54, O at 2.55, O at 2.55, O at 2.65, O at 2.97 Å", "atoms_with_most_spin": [{"atom": "Eu108", "spin": 6.91}], "unpaired_electrons_tried_in_either_method": [7], "starts": {"HSE06": 1, "r²SCAN": 10}, "largest_force_ev_per_angstrom": 0.027, "relaxed_positions_of_atoms_that_moved_over_0.15_angstrom": {"O3": [2.77, 1.82, 4.4], "O7": [5.64, 0.01, 3.35], "O8": [6.23, 8.72, 4.29], "O10": [4.46, 2.43, 10.32], "O11": [0.58, 1.0, 2.26], "O13": [2.33, 1.55, 0.32], "O52": [3.11, 10.28, 2.82], "O54": [7.88, 2.67, 5.59], "O59": [0.96, 1.34, 6.22], "O62": [7.14, 1.9, 10.9], "O68": [5.78, 4.81, 8.3], "O72": [5.05, 4.8, 0.23], "Zr75": [6.88, 1.23, 4.41], "Zr93": [7.26, 8.91, 2.49], "Zr94": [1.27, 0.58, 4.13], "Zr98": [3.22, 3.62, 0.66], "Eu108": [4.45, 0.74, 1.49]}}]}